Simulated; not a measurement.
{"formula": "Rh2MnSb", "space_group": "I4/mmm", "property": "surface energy and work function", "of": {"face": "(0 0 1)", "termination": "half a plane of MnSb, with 2 Rh at 1.77 Å beneath it as cut"}, "method": {"name": "r²SCAN on a slab", "program": "dft", "known_error": "In our r²SCAN tests on four faces of Fe and Ni, work functions were 0.25 to 1.0 eV too low, and Fe's mean surface energy matched measurement; other magnets' are untested."}, "notes": ["The slab was started in the crystal's magnetic order, and no other was tried at the face.", "The surface stress is rough: in our test on one face of a metal, it went from 0.8 to 1.9 N/m with the mesh and the thickness.", "The moments are sizes, for each element's outermost atoms, however deep those lie. Each is within a sphere whose radius is about 0.4 of its atom's shortest bond, so a change in that bond at the face changes the value by that alone.", "The cut leaves half of one plane on each side, and a face that ends in a whole plane can have very different values.", "The cut breaks 23.1 Rh–Mn (2.73 Å), 23.1 Rh–Sb (2.73 Å) and 11.6 Mn–Sb (2.94 Å) bonds per nm², for the two new faces together.", "The slab is bare and stoichiometric. A learned potential (PET-OMat) chose its cut and starting positions, from which r²SCAN relaxed it. A reconstruction may have been missed, and no other thickness was tried.", "The values leave out spin–orbit coupling.", "The remaining notes are on the crystal's structure and ground state.", "r²SCAN can give a metal moments that are too large, or that the real one lacks, and can choose the wrong order."], "structure": {"cell": {"a": 4.158, "c": 7.078}, "sites": [["Rh", "4d", 0, 0.5, 0.25], ["Mn", "2a", 0, 0, 0], ["Sb", "2b", 0, 0, 0.5]], "relaxed_in": "r²SCAN", "starting_structure": "a calculated one from the Materials Cloud three-dimensional crystals database, as copied in the data set Massive Atomic Diversity", "slab": {"atoms": 24, "thickness_A": 10.6, "surface_cell": {"a": 5.88, "b": 5.88, "gamma": 90.0}}}, "values": {"surface_energy_J_per_m2": 1.57, "work_function_eV": 4.12, "tensile_surface_stress_averaged_over_directions_N_per_m": -0.2, "outer_atoms_move_out_from_slab_middle_A": {"Mn": -0.31, "Sb": -0.26}, "moment_within_spheres_of_topmost_atoms_μB": {"Mn": 4.16}, "their_moment_within_spheres_in_the_crystal_μB": {"Mn": 3.97}}, "ground_state": {"method": "r²SCAN", "program": "dft", "energy_above_hull_meV_per_atom": 29, "magnetic_order": "ferromagnetic"}, "run_times": {"this_property": ["The learned potential PET-OMat, first guess at the structure, which DFT may not use (4 atoms): 10 s on 4 vCPUs (AMD EPYC).", "The learned potential PET-OMat, screening and relaxations of candidate slabs, 3 runs (at most 96 atoms): from 23 s (1 face) to 2.0 min (13 faces) on 16 vCPUs (AMD EPYC), summing to 2.9 min.", "r²SCAN relaxation in a fixed cell, 5 runs (spin-polarised, cell with vacuum): from 38 s (12 atoms, 81 k-points, 5 steps) to 84 s (24 atoms, 40 k-points, 5 steps) on 16 vCPUs (AMD EPYC), summing to 5.2 min.", "r²SCAN single point, 7 runs (spin-polarised): from 40 s (8 atoms, 1,900 k-points) to 2.0 min (24 atoms, 96 k-points, cell with vacuum) on 16 vCPUs (AMD EPYC), summing to 9.5 min.", "r²SCAN single point, 2 runs (4 atoms, spin-polarised): 1.8 min (3,480 k-points) and 1.8 min (3,211 k-points) on 4 vCPUs (AMD EPYC).", "Together these used 4.9 vCPU-hours.", "These runs were for 5 cuts of its faces together."]}}